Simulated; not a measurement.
{"material": "V₃Sn on BeTe(001)", "family": "metallic compounds on III–V and II–VI semiconductors", "design": {"semiconductor": "BeTe", "face": "(001)", "contact": "V3Sn"}, "name": "V₃Sn on BeTe(001)", "semiconductor": "BeTe", "semiconductor_face": "(001)", "contact": "V3Sn", "contact_structure": "relaxed from COD 1540204", "contact_space_group": "Pm-3n", "spin": "none, so any magnetic order is left out", "terminating_element": null, "segregated_element": null, "method": "Periodic cells of alternating semiconductor and contact, each with two interfaces and its own orientation of the contact, which takes the strain. The learned potential PET-MAD chose each cell's endings and arrangement. Our DFT code then relaxed all but the semiconductor's middle in r²SCAN (PAW, 480 eV). A barrier joins r²SCAN's Fermi level to the bulk's HSE06 band edges through the electrostatic potential in that middle, with spin–orbit coupling in the valence edge. It and the interface energy are means of the cell's two interfaces. The interface energy is against the bulk semiconductor and the strained contact, whose strain energy is the learned potential's, at the chemical potentials given, which are in the middle of any range that is left free, and against the pure element for any added atoms. That with no reservoir has each cell at the potentials that favour it least, of those that the two crystals allow. A relaxation has settled once its forces are under 0.12 eV/Å and the next step promises under 0.03 eV, or once they are under 0.35 eV/Å and two steps have gained under 0.03 eV.", "check_against_measurements": {"summary": "This method failed its comparison with measurements on such contacts. Against 47 published barriers of cleanly laid contacts on III–V crystals, nearly all pure metals and two on an antimony-covered face, it was 0.30 eV off (root mean square), and 0.19 eV too low on average. The difference between two contacts on one crystal was 0.22 eV off, which is worse than the 0.17 eV of predicting none, though the difference between two semiconductors under one metal did beat that. These compounds, the ordered alloys and interface energies are unchecked. So these values are this method's, and aren't known to be a real contact's.", "properties": {}}, "notes": ["with one cell, the barrier is that of the arrangement found, and another search could give a different one", "every interface is clean and at 0 K; the search lets the outer 3 to 4 Å of each crystal mix, which for a reactive metal can take up most or all of the contact, as that may be only 11 Å thick", "the search is short and can miss the lowest arrangement, and the barriers have no image lowering or band bending", "the k-mesh is shifted to leave out the zone's centre, so states at a band's very edge aren't sampled; a negative barrier means that the Fermi level lies in the band, and its size is rough", "VASP supplied the band edges' small steps from the k-mesh to the true extrema, and the spin–orbit shift", "the comparison with measurements above has no II–VI crystal; in a separate one, electron barriers on ZnS, ZnTe and CdTe were nearly 0.4 eV too low"], "caution": "Some of these results are doubtful; see the notes after them.", "electron_barrier_eV": 1.8, "hole_barrier_eV": 0.61, "hse06_band_gap_eV": 2.41, "interface_energy_J_per_m2": 1.08, "interface_energy_with_no_reservoir_J_per_m2": 1.35, "values_are": "means over the cells", "cells_without_a_result": 0, "barrier_standard_error_eV": 0.23, "barrier_standard_error_is": "from the difference between a cell's two interfaces", "chemical_potentials_against_the_elements_eV": {"Be": -0.47, "Te": -0.47, "V": -0.09, "Sn": -0.27}, "cells": [{"contact_face": "(110)", "contact_strains_percent": [-0.7, -6.3], "area_angstrom2": 96.1, "formula": "Be48Sn24Te54V67", "electron_barrier_eV": 1.8, "hole_barrier_eV": 0.61, "interface_energy_J_per_m2": 1.08, "rough_electron_barriers_at_the_semiconductors_upper_and_lower_faces_from_the_field_in_its_middle_eV": [2.02, 1.57], "k_mesh": [4, 2, 1], "largest_force_eV_per_angstrom": 0.106, "relaxation_settled": true, "thickest_mixed_layer_angstrom": 0.0, "contact_atoms": 91, "contact_atoms_over_3.6_angstrom_from_the_semiconductors": 74, "structure_from_the_learned_potential": {"lattice_angstrom": [[8.005, 0.0, 0.0], [0.0, 12.007, 0.0], [-0.294, 5.887, 39.961]], "species": ["V", "V", "V", "V", "V", "V", "V", "V", "V", "V", "V", "V", "Sn", "Sn", "Sn", "Sn", "Sn", "Sn", "V", "V", "V", "V", "V", "V", "V", "Te", "Te", "Te", "Te", "Te", "Te", "Be", "Be", "Be", "Be", "Be", "Be", "Te", "Te", "Te", "Te", "Te", "Te", "Be", "Be", "Be", "Be", "Be", "Be", "Te", "Te", "Te", "Te", "Te", "Te", "Be", "Be", "Be", "Be", "Be", "Be", "Te", "Te", "Te", "Te", "Te", "Te", "Be", "Be", "Be", "Be", "Be", "Be", "Te", "Te", "Te", "Te", "Te", "Te", "Be", "Be", "Be", "Be", "Be", "Be", "Te", "Te", "Te", "Te", "Te", "Te", "Be", "Be", "Be", "Be", "Be", "Be", "Te", "Te", "Te", "Te", "Te", "Te", "Be", "Be", "Be", "Be", "Be", "Be", "Te", "Te", "Te", "Te", "Te", "Te", "Be", "Be", "Be", "Be", "Be", "Be", "Te", "Te", "Te", "Te", "Te", "Te", "V", "V", "V", "V", "V", "V", "Sn", "Sn", "Sn", "Sn", "Sn", "Sn", "V", "V", "V", "V", "V", "V", "V", "V", "V", "V", "V", "V", "V", "V", "V", "V", "V", "V", "Sn", "Sn", "Sn", "Sn", "Sn", "Sn", "V", "V", "V", "V", "V", "V", "V", "V", "V", "V", "V", "V", "V", "V", "V", "V", "V", "V", "Sn", "Sn", "Sn", "Sn", "Sn", "Sn", "V", "V", "V", "V", "V", "V"], "cartesian_positions_angstrom": [[7.591, 8.129, -16.325], [2.264, 4.117, -16.289], [4.911, 0.119, -16.299], [3.57, 2.064, -16.199], [6.268, 10.136, -16.204], [0.934, 6.154, -16.181], [3.645, 9.686, -15.633], [6.235, 2.577, -15.611], [0.83, 10.541, -15.617], [1.025, 1.76, -15.594], [6.291, 5.659, -15.566], [3.519, 6.504, -15.552], [4.37, 4.127, -14.394], [7.121, 0.285, -14.388], [0.137, 4.054, -14.385], [2.692, 11.958, -14.376], [5.435, 8.006, -14.362], [1.756, 8.276, -14.344], [4.77, 1.444, -13.848], [7.75, 6.674, -13.822], [7.418, 9.672, -13.796], [5.025, 10.699, -13.698], [2.232, 5.628, -13.667], [2.271, 2.579, -13.644], [6.008, 11.932, -11.825], [0.159, 1.924, -11.456], [3.768, 6.096, -11.421], [4.132, 1.952, -11.32], [4.087, 9.974, -11.312], [7.898, 6.061, -11.305], [8.004, 10.026, -11.258], [5.816, 5.985, -10.016], [6.199, 2.111, -9.972], [1.921, 6.004, -9.909], [2.044, 10.07, -9.889], [2.001, 1.928, -9.877], [6.022, 9.949, -9.842], [5.993, 4.034, -8.516], [1.99, 3.979, -8.515], [1.973, 8.026, -8.498], [6.063, 0.037, -8.527], [5.961, 7.95, -8.484], [2.059, 12.0, -8.446], [3.986, 3.996, -7.093], [8.004, 4.013, -7.091], [7.984, 7.999, -7.081], [3.967, 8.002, -7.068], [4.053, 0.01, -7.063], [0.04, 0.001, -7.061], [4.011, 2.004, -5.664], [3.997, 5.997, -5.666], [4.013, 10.007, -5.664], [-0.002, 2.007, -5.669], [0.003, 6.004, -5.663], [-0.007, 10.002, -5.666], [6.004, 10.006, -4.245], [6.004, 2.001, -4.245], [6.004, 6.004, -4.245], [2.001, 10.006, -4.245], [2.001, 2.001, -4.245], [2.001, 6.004, -4.245], [6.004, 12.007, -2.83], [6.004, 4.002, -2.83], [6.004, 8.005, -2.83], [2.001, 12.007, -2.83], [2.001, 4.002, -2.83], [2.001, 8.005, -2.83], [0.0, 8.005, -1.415], [0.0, 0.0, -1.415], [0.0, 4.002, -1.415], [4.002, 8.005, -1.415], [4.002, 0.0, -1.415], [4.002, 4.002, -1.415], [0.0, 10.006, 0.0], [0.0, 2.001, 0.0], [0.0, 6.004, 0.0], [4.002, 10.006, 0.0], [4.002, 2.001, 0.0], [4.002, 6.004, 0.0], [2.001, 6.004, 1.415], [2.001, 10.006, 1.415], [2.001, 2.001, 1.415], [6.004, 6.004, 1.415], [6.004, 10.006, 1.415], [6.004, 2.001, 1.415], [2.001, 8.005, 2.83], [2.001, 12.007, 2.83], [2.001, 4.002, 2.83], [6.004, 8.005, 2.83], [6.004, 12.007, 2.83], [6.004, 4.002, 2.83], [4.002, 4.002, 4.245], [4.002, 8.005, 4.245], [4.002, 0.0, 4.245], [8.005, 4.002, 4.245], [8.005, 8.005, 4.245], [8.005, 0.0, 4.245], [3.99, 6.003, 5.658], [3.985, 10.002, 5.663], [3.989, 2.002, 5.659], [0.01, 6.001, 5.658], [0.014, 10.007, 5.662], [8.013, 1.999, 5.657], [6.001, 10.005, 7.046], [6.0, 6.001, 7.049], [6.002, 2.002, 7.05], [1.994, 2.005, 7.106], [2.001, 5.998, 7.107], [1.998, 10.004, 7.126], [6.0, 8.002, 8.44], [6.002, 12.005, 8.442], [5.998, 4.001, 8.446], [1.992, 4.0, 8.535], [2.022, 0.012, 8.547], [1.972, 7.988, 8.549], [7.967, 11.983, 9.893], [4.034, 8.026, 9.892], [4.04, 3.919, 9.924], [7.948, 4.08, 9.931], [4.071, 0.038, 9.966], [7.924, 7.952, 9.968], [4.054, 5.978, 11.272], [7.931, 2.018, 11.278], [4.146, 10.002, 11.31], [7.887, 9.999, 11.312], [4.192, 1.998, 11.402], [7.794, 5.995, 11.415], [6.054, 2.449, 13.48], [5.883, 5.552, 13.479], [3.172, 9.526, 13.705], [0.737, 10.484, 13.733], [3.448, 6.522, 13.754], [0.459, 1.479, 13.771], [6.449, 11.859, 14.27], [5.467, 8.146, 14.267], [2.754, 0.137, 14.31], [1.163, 7.866, 14.315], [3.892, 3.906, 14.303], [0.037, 4.094, 14.309], [7.199, 6.425, 15.5], [4.718, 1.576, 15.502], [4.547, 10.437, 15.519], [2.016, 5.516, 15.516], [7.364, 9.567, 15.525], [1.912, 2.488, 15.524], [7.281, 1.97, 16.106], [4.648, 6.027, 16.101], [1.959, 10.004, 16.148], [3.316, 8.009, 16.262], [5.963, 4.0, 16.247], [0.601, -0.004, 16.272], [5.937, 8.449, 17.109], [0.6, 4.461, 17.104], [3.267, 0.459, 17.127], [0.651, 7.55, 17.129], [3.324, 3.546, 17.101], [5.987, 11.565, 17.113], [6.597, 5.994, 18.103], [1.254, 1.997, 18.107], [3.939, 10.005, 18.116], [2.668, 6.009, 18.098], [5.326, 2.01, 18.107], [7.986, 10.01, 18.121], [4.658, 7.584, 19.123], [7.315, 3.582, 19.119], [1.984, 11.588, 19.128], [4.607, 4.423, 19.122], [7.265, 0.424, 19.134], [1.941, 8.43, 19.116], [1.964, 4.003, 19.881], [4.629, 0.004, 19.898], [7.292, 7.997, 19.89], [3.29, 1.994, 19.998], [5.962, 10.009, 20.012], [0.631, 6.008, 19.988], [3.264, 6.434, 20.751], [5.935, 2.421, 20.763], [0.597, 10.445, 20.761], [5.995, 5.584, 20.759], [0.658, 1.568, 20.764], [3.327, 9.586, 20.76], [3.996, 4.02, 21.762], [6.655, 0.014, 21.795], [1.326, 8.028, 21.764], [7.934, 3.989, 21.754], [2.601, -0.016, 21.792], [5.263, 7.99, 21.779], [1.976, 5.556, 22.741], [4.645, 1.563, 22.77], [7.324, 9.562, 22.769], [1.94, 2.456, 22.774], [4.605, 10.445, 22.786], [7.284, 6.456, 22.749]]}, "structure_relaxed_in_r2scan": {"lattice_angstrom": [[8.005, 0.0, 0.0], [0.0, 12.007, 0.0], [-0.261, 5.894, 39.935]], "species": ["V", "V", "V", "V", "V", "V", "V", "V", "V", "V", "V", "V", "Sn", "Sn", "Sn", "Sn", "Sn", "Sn", "V", "V", "V", "V", "V", "V", "V", "Te", "Te", "Te", "Te", "Te", "Te", "Be", "Be", "Be", "Be", "Be", "Be", "Te", "Te", "Te", "Te", "Te", "Te", "Be", "Be", "Be", "Be", "Be", "Be", "Te", "Te", "Te", "Te", "Te", "Te", "Be", "Be", "Be", "Be", "Be", "Be", "Te", "Te", "Te", "Te", "Te", "Te", "Be", "Be", "Be", "Be", "Be", "Be", "Te", "Te", "Te", "Te", "Te", "Te", "Be", "Be", "Be", "Be", "Be", "Be", "Te", "Te", "Te", "Te", "Te", "Te", "Be", "Be", "Be", "Be", "Be", "Be", "Te", "Te", "Te", "Te", "Te", "Te", "Be", "Be", "Be", "Be", "Be", "Be", "Te", "Te", "Te", "Te", "Te", "Te", "Be", "Be", "Be", "Be", "Be", "Be", "Te", "Te", "Te", "Te", "Te", "Te", "V", "V", "V", "V", "V", "V", "Sn", "Sn", "Sn", "Sn", "Sn", "Sn", "V", "V", "V", "V", "V", "V", "V", "V", "V", "V", "V", "V", "V", "V", "V", "V", "V", "V", "Sn", "Sn", "Sn", "Sn", "Sn", "Sn", "V", "V", "V", "V", "V", "V", "V", "V", "V", "V", "V", "V", "V", "V", "V", "V", "V", "V", "Sn", "Sn", "Sn", "Sn", "Sn", "Sn", "V", "V", "V", "V", "V", "V"], "cartesian_positions_angstrom": [[7.535, 8.135, -16.359], [2.234, 4.1, -16.328], [4.873, 0.102, -16.313], [3.55, 2.034, -16.182], [6.243, 10.115, -16.191], [0.87, 6.159, -16.174], [3.622, 9.651, -15.646], [6.178, 2.576, -15.615], [0.749, 10.569, -15.629], [1.0, 1.729, -15.585], [6.268, 5.633, -15.574], [3.453, 6.5, -15.533], [4.306, 4.127, -14.403], [7.032, 0.294, -14.389], [0.142, 4.036, -14.423], [2.668, 11.93, -14.393], [5.426, 7.984, -14.396], [1.678, 8.27, -14.394], [4.687, 1.459, -13.825], [7.74, 6.626, -13.813], [7.352, 9.702, -13.756], [5.017, 10.647, -13.695], [2.173, 5.648, -13.6], [2.252, 2.543, -13.595], [6.002, 11.992, -11.781], [0.197, 1.945, -11.457], [3.785, 6.053, -11.417], [4.134, 1.942, -11.273], [4.109, 9.982, -11.295], [7.942, 6.03, -11.285], [8.01, 10.069, -11.235], [5.854, 5.98, -10.033], [6.216, 2.093, -9.949], [1.95, 6.016, -9.9], [2.059, 10.075, -9.89], [2.01, 1.942, -9.86], [6.041, 9.946, -9.819], [6.011, 4.031, -8.522], [2.005, 3.992, -8.505], [1.988, 8.035, -8.5], [6.07, 0.034, -8.51], [5.974, 7.942, -8.49], [2.061, 12.006, -8.444], [4.001, 3.993, -7.092], [8.016, 4.013, -7.088], [7.996, 7.998, -7.085], [3.981, 8.002, -7.073], [4.049, 0.013, -7.06], [0.049, -0.0, -7.056], [4.014, 2.007, -5.662], [4.001, 5.996, -5.669], [4.017, 10.007, -5.666], [-0.001, 2.009, -5.667], [0.006, 6.004, -5.665], [-0.006, 10.0, -5.666], [6.004, 10.006, -4.245], [6.004, 2.001, -4.245], [6.004, 6.004, -4.245], [2.001, 10.006, -4.245], [2.001, 2.001, -4.245], [2.001, 6.004, -4.245], [6.004, 12.007, -2.83], [6.004, 4.002, -2.83], [6.004, 8.005, -2.83], [2.001, 12.007, -2.83], [2.001, 4.002, -2.83], [2.001, 8.005, -2.83], [0.0, 8.005, -1.415], [0.0, 0.0, -1.415], [0.0, 4.002, -1.415], [4.002, 8.005, -1.415], [4.002, 0.0, -1.415], [4.002, 4.002, -1.415], [0.0, 10.006, 0.0], [0.0, 2.001, 0.0], [0.0, 6.004, 0.0], [4.002, 10.006, 0.0], [4.002, 2.001, 0.0], [4.002, 6.004, 0.0], [2.001, 6.004, 1.415], [2.001, 10.006, 1.415], [2.001, 2.001, 1.415], [6.004, 6.004, 1.415], [6.004, 10.006, 1.415], [6.004, 2.001, 1.415], [2.001, 8.005, 2.83], [2.001, 12.007, 2.83], [2.001, 4.002, 2.83], [6.004, 8.005, 2.83], [6.004, 12.007, 2.83], [6.004, 4.002, 2.83], [4.002, 4.002, 4.245], [4.002, 8.005, 4.245], [4.002, 0.0, 4.245], [8.005, 4.002, 4.245], [8.005, 8.005, 4.245], [8.005, 0.0, 4.245], [3.987, 6.003, 5.658], [3.982, 10.004, 5.662], [3.989, 2.003, 5.662], [0.007, 6.001, 5.661], [0.015, 10.008, 5.661], [8.014, 2.001, 5.658], [6.0, 10.006, 7.041], [5.995, 5.996, 7.053], [6.005, 2.007, 7.054], [1.994, 2.003, 7.11], [2.0, 6.001, 7.111], [1.997, 10.005, 7.13], [5.986, 8.006, 8.435], [6.01, 12.004, 8.436], [5.998, 4.002, 8.461], [1.993, 4.001, 8.542], [2.026, 0.013, 8.555], [1.963, 7.99, 8.556], [7.965, 11.993, 9.892], [4.028, 8.021, 9.891], [4.037, 3.918, 9.929], [7.954, 4.087, 9.935], [4.091, 0.049, 9.945], [7.9, 7.948, 9.947], [4.048, 5.981, 11.254], [7.939, 2.023, 11.262], [4.17, 10.012, 11.291], [7.836, 9.997, 11.289], [4.159, 1.994, 11.417], [7.821, 6.009, 11.426], [6.077, 2.45, 13.419], [5.868, 5.553, 13.42], [3.157, 9.547, 13.657], [0.77, 10.468, 13.674], [3.454, 6.5, 13.747], [0.469, 1.501, 13.764], [6.495, 11.856, 14.3], [5.432, 8.153, 14.297], [2.741, 0.146, 14.317], [1.189, 7.862, 14.319], [3.91, 3.901, 14.324], [0.021, 4.102, 14.328], [7.18, 6.434, 15.486], [4.753, 1.57, 15.491], [4.526, 10.469, 15.516], [2.032, 5.519, 15.512], [7.399, 9.54, 15.519], [1.899, 2.486, 15.521], [7.309, 1.967, 16.108], [4.623, 6.038, 16.101], [1.961, 10.007, 16.125], [3.307, 8.012, 16.295], [5.966, 3.999, 16.28], [0.617, -0.007, 16.302], [5.932, 8.471, 17.091], [0.59, 4.463, 17.091], [3.281, 0.472, 17.104], [0.643, 7.535, 17.099], [3.339, 3.542, 17.088], [5.995, 11.542, 17.096], [6.597, 6.008, 18.094], [1.274, 2.002, 18.112], [3.936, 10.016, 18.121], [2.654, 6.003, 18.1], [5.331, 1.997, 18.103], [7.991, 9.997, 18.122], [4.648, 7.58, 19.095], [7.321, 3.579, 19.081], [1.98, 11.582, 19.121], [4.608, 4.429, 19.084], [7.28, 0.424, 19.104], [1.944, 8.429, 19.105], [1.971, 4.002, 19.869], [4.625, 0.011, 19.886], [7.295, 7.994, 19.876], [3.299, 1.986, 19.989], [5.962, 10.008, 19.997], [0.627, 6.019, 19.97], [3.263, 6.425, 20.742], [5.945, 2.426, 20.744], [0.603, 10.443, 20.766], [6.0, 5.578, 20.733], [0.656, 1.563, 20.753], [3.314, 9.579, 20.764], [4.011, 4.013, 21.729], [6.649, 0.01, 21.762], [1.324, 8.011, 21.748], [7.936, 3.996, 21.719], [2.598, -0.005, 21.779], [5.264, 7.983, 21.75], [1.987, 5.536, 22.716], [4.644, 1.558, 22.755], [7.319, 9.558, 22.746], [1.95, 2.477, 22.752], [4.6, 10.443, 22.765], [7.286, 6.452, 22.745]]}}], "notes_on_the_results": {"notes": ["in cell 1 the two interfaces together are rich in the semiconductor's anions, as the search could choose among a face's endings and add atoms; a real contact with fewer to draw on could have another barrier", "the search could add or remove atoms at the chemical potentials given, as if from a reservoir, and the interface energy includes what that gained; had the two crystals been their only source, with pure elements left over, the same cells would give 1.35 J/m², or less if those elements reacted in turn"]}, "run_times": ["structure search with the learned potential PET-MAD (193 atoms): 820 s on 16 vCPUs (Intel Xeon).", "r²SCAN relaxation in our DFT code (193 atoms): 457 s on 16 vCPUs (AMD EPYC).", "r²SCAN single point in our DFT code (193 atoms): 307 s on 60 vCPUs (AMD EPYC)."]}